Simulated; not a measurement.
{"formula": "GaN", "crystal": "GaN", "space_group": "P6_3mc", "property": "how much a point defect lowers the lattice thermal conductivity", "of": {"defect": "Si on N's site", "site": "2b (0.3333, 0.6667, 0.3768)", "charge": 0, "unpaired_electrons": 1, "guest's_distance_from_that_site_in_r²SCAN_Å": 0.05, "masses_amu": {"Si": 28.1, "N": 14.0}, "1e20_per_cm3_as_percent_of_the_atoms": 0.11}, "series": ["Defects on N's site in GaN, at a charge of 0, as scatterers of heat", "Si on N's site in GaN, at each charge, as a scatterer of heat", "Si on N's site in different crystals, at a charge of 0, as a scatterer of heat"], "method": {"programs": "VASP 6.6.1 for the forces, phono3py 4.13 for three-phonon scattering and the Boltzmann equation, FourPhonon 1.3 for four-phonon scattering, and our own scripts for the sum over the three lowest branches, isotope scattering (by Tamura's formula), relaxations, force constants and T-matrix", "steps": ["The defect's spin and starting structure were taken from a separate search of ours in VASP, among several structures.", "It was relaxed in r²SCAN in supercells of 72 and 192 sites, and from r²SCAN's structure in HSE06 and in PBEsol in 72, each at that method's own lattice constants, with its spin held. Since one k-point can distort a defect in the small supercell, r²SCAN relaxed it there with 3 symmetric ones, and the force that one alone then leaves was taken out of the other two methods' relaxations. Its distances and stretching constants are given for the large supercell in r²SCAN, and for the small one in the other two. ", "In each of those, force constants were calculated for the guest and its first neighbours, and for any far-moved or spin-bearing atoms and their neighbours, by moves of ±0.02 Å, with symmetry used for equivalent atoms. In r²SCAN's small supercell that was done for the nearest 18 atoms, out to about the second neighbours, and every method takes the outer ones' part from there. HSE06 and PBEsol take the change from the small supercell to the large one from r²SCAN. Further out, to about 9 Å, the change in the force constants comes from the defect's strain and the pure crystal's third-order constants.", "Each phonon's rate of scattering is the T-matrix's, which holds to all orders for one defect in an endless crystal (after Mingo and others, 2010). It's averaged over the defect's orientations, multiplied by the concentration, and added to the phonon's other rates. A rate that is given for a frequency is a weighted mean over the phonons within about 12% of it, each scaled to it as the fourth power (or within about 20% and as the square, for the pure crystal's). So near a sharp resonance it can be far from the rate at that very frequency. Mass and bonds interfere, so their separate parts don't add up to the whole. A resonance here is a frequency at which one scattering channel's phase shift rises through an odd multiple of π/2, where that channel scatters as strongly as it can. It may be sharp or very broad, and is counted only if the shift goes on by at least 0.1π before it falls back. The shifts are found with the crystal's spectrum smoothed over about 0.2% of its highest frequency, so a resonance that needs a sharper feature of that spectrum, such as a flat band's edge, isn't counted. In 200 tests on coarser grids of frequencies and wavevectors, 96% gave the same result within 3%. In the others the lowest resonance moved by up to 60%, or was found on only one grid.", "The pure crystal was relaxed in each method, at 0 K and with no thermal expansion. HSE06's was relaxed in r²SCAN with the hybrid's change in the forces and stress added, as found in a supercell of 72 atoms.", "Its harmonic force constants come from moving each atom by ±0.02 Å, in r²SCAN in a supercell of 192 atoms. HSE06's and PBEsol's are those, plus the method's own difference from r²SCAN in 72 atoms. Each supercell has one k-point, away from Γ, and a cutoff of 420 eV. The dipoles' long-range part has VASP's Born charges in PBEsol, and the electronic permittivity in r²SCAN from our DFT code. It's multiplied by 1.05 in HSE06 and 0.91 in PBEsol, as fitted to their distant force constants.", "Its third- and fourth-order constants were fitted to the forces in small, randomly shaken supercells, in r²SCAN and in PBEsol. HSE06 has no fit of its own. It takes r²SCAN's, with the third order multiplied by 0.99, the ratio of the two methods' cubic forces in one shaken supercell.", "The conductivity is the lattice's alone, with three-phonon, four-phonon and natural isotope scattering, and is a mean over directions unless one is named. Relaxation times were summed over a mesh of 10,935 wavevectors, except in the three lowest branches, which our own script summed over 6,000 distinct ones that crowd towards Γ. There the three- and four-phonon rates are interpolated, with the three-phonon ones near Γ calculated on meshes two and four times as fine. For longer waves than were calculated, both are taken to fall as the square of the frequency. What the full solution of the Boltzmann equation adds to the relaxation times' result was taken from a mesh of 2,025 wavevectors, and the tunnelling between branches was added."], "known_error": "This method missed our pass mark against measurements at 300 K. For 11 impurities that give few free carriers, r²SCAN's added thermal resistivity is typically off by a factor of 1.6, either way, where the mark was 1.5. The worst three are off by 2.5 to 3, and the conductivity itself typically by 22%. Of 21 pairs of their samples that differ clearly, 15 are in the right order. A twelfth impurity gave no result. The change in the force constants is cut off beyond the nearest atoms, in every method alike. Against r²SCAN's own forces for a frozen sound wave, on ten dopants, that put the bonds' part of the scattering off by about 10% in the middle of the acoustic band, and by a typical factor of 1.5 (2.7 at worst) at the lowest frequencies tested, either way. Against published calculations of 12 defects, r²SCAN's added resistivity is within 40% for nine. For three shallow dopants it's about two to four times smaller than theirs, which we haven't explained."}, "results": {"r²SCAN": {"mean_conductivity_at_300_K_W_per_m_K": {"pure": 236, "1e17 per cm³": 235, "1e18 per cm³": 226, "1e19 per cm³": 175, "1e20 per cm³": 75.9, "1e21 per cm³": 21.5}, "defects_per_cm3_that_lower_it_by": {"a tenth": 2.7e+18, "half": 3.7e+19}, "with_1e20_defects_per_cm3": {"fall_at_300_K_percent": 68, "added_thermal_resistivity_at_300_K_m_K_per_kW": 8.9, "conductivity_at_300_K_with_part_of_the_scattering_W_per_m_K": {"the change of mass alone": 230, "the change of the bonds alone": 76.4}, "other_conductivities_W_per_m_K": {"across c, at 300 K": {"pure": 234, "with_defects": 71.0}, "along c, at 300 K": {"pure": 241, "with_defects": 85.6}, "at 200 K": {"pure": 388, "with_defects": 96.3}, "at 400 K": {"pure": 169, "with_defects": 64.0}, "at 600 K": {"pure": 106, "with_defects": 49.6}, "with boundaries that limit free paths to 20 nm, at 300 K": {"pure": 21.3, "with_defects": 14.6}, "with boundaries that limit free paths to 100 nm, at 300 K": {"pure": 61.5, "with_defects": 29.0}, "with boundaries that limit free paths to 1000 nm, at 300 K": {"pure": 147, "with_defects": 47.4}}, "below_which_half_of_the_heat_is_carried_by_relaxation_times_at_300_K": {"frequency_THz": {"pure": 3.5}, "free_path_nm": {"pure": 350}}, "mean_scattering_rates_of_phonons_at_300_K_per_ns": {"1 THz": {"by_the_defects": 0.84, "by_their_mass_alone": 0.0018, "by_their_bonds_alone": 0.84, "in_the_pure_crystal": 1.3}, "1.5 THz": {"by_the_defects": 5.3, "by_their_mass_alone": 0.0092, "by_their_bonds_alone": 5.2, "in_the_pure_crystal": 2.2}, "2 THz": {"by_the_defects": 23, "by_their_mass_alone": 0.029, "by_their_bonds_alone": 22, "in_the_pure_crystal": 3.9}, "3 THz": {"by_the_defects": 140, "by_their_mass_alone": 0.16, "by_their_bonds_alone": 130, "in_the_pure_crystal": 12}, "4 THz": {"by_the_defects": 160, "by_their_mass_alone": 0.66, "by_their_bonds_alone": 160, "in_the_pure_crystal": 30}, "6 THz": {"by_the_defects": 82, "by_their_mass_alone": 0.84, "by_their_bonds_alone": 80, "in_the_pure_crystal": 27}}}, "lowest_resonance": {"frequency_THz": 3.3}, "the_guest's_neighbours": [{"to": "1 Ga", "distance_Å": 2.21, "stretching_constant_eV_per_Å2": 13.3}, {"to": "1 Ga", "distance_Å": 2.22, "stretching_constant_eV_per_Å2": 11.5}, {"to": "1 Ga", "distance_Å": 2.23, "stretching_constant_eV_per_Å2": 10.2}, {"to": "1 Ga", "stretching_constant_eV_per_Å2": 8.0}], "N's_neighbours_in_the_pure_crystal": [{"to": "4 Ga", "distance_Å": 1.95, "stretching_constant_eV_per_Å2": 8.2}], "principal_stiffnesses_against_moving_that_atom_alone_eV_per_Å2": {"Si": [14.3, 18.3, 22.0], "N in the pure crystal": [19.4, 19.4, 19.5]}}, "HSE06": {"mean_conductivity_at_300_K_W_per_m_K": {"pure": 234, "1e17 per cm³": 233, "1e18 per cm³": 223, "1e19 per cm³": 168, "1e20 per cm³": 72.4, "1e21 per cm³": 20.6}, "defects_per_cm3_that_lower_it_by": {"a tenth": 2.2e+18, "half": 3.3e+19}, "with_1e20_defects_per_cm3": {"fall_at_300_K_percent": 69, "added_thermal_resistivity_at_300_K_m_K_per_kW": 9.5, "conductivity_at_300_K_with_part_of_the_scattering_W_per_m_K": {"the change of mass alone": 229, "the change of the bonds alone": 72.9}, "other_conductivities_W_per_m_K": {"across c, at 300 K": {"pure": 235, "with_defects": 67.9}, "along c, at 300 K": {"pure": 234, "with_defects": 81.4}, "at 200 K": {"pure": 390, "with_defects": 91.9}, "at 400 K": {"pure": 167, "with_defects": 61.1}, "at 600 K": {"pure": 104, "with_defects": 47.3}, "with boundaries that limit free paths to 20 nm, at 300 K": {"pure": 21.5, "with_defects": 14.7}, "with boundaries that limit free paths to 100 nm, at 300 K": {"pure": 60.9, "with_defects": 28.4}, "with boundaries that limit free paths to 1000 nm, at 300 K": {"pure": 144, "with_defects": 45.0}}, "below_which_half_of_the_heat_is_carried_by_relaxation_times_at_300_K": {"frequency_THz": {"pure": 3.4}, "free_path_nm": {"pure": 370}}, "mean_scattering_rates_of_phonons_at_300_K_per_ns": {"1 THz": {"by_the_defects": 1.2, "by_their_mass_alone": 0.0017, "by_their_bonds_alone": 1.1, "in_the_pure_crystal": 1.2}, "1.5 THz": {"by_the_defects": 7.9, "by_their_mass_alone": 0.0087, "by_their_bonds_alone": 7.7, "in_the_pure_crystal": 2.1}, "2 THz": {"by_the_defects": 40, "by_their_mass_alone": 0.028, "by_their_bonds_alone": 38, "in_the_pure_crystal": 3.9}, "3 THz": {"by_the_defects": 150, "by_their_mass_alone": 0.14, "by_their_bonds_alone": 140, "in_the_pure_crystal": 12}, "4 THz": {"by_the_defects": 170, "by_their_mass_alone": 0.58, "by_their_bonds_alone": 160, "in_the_pure_crystal": 30}, "6 THz": {"by_the_defects": 86, "by_their_mass_alone": 0.82, "by_their_bonds_alone": 84, "in_the_pure_crystal": 29}}}, "lowest_resonance": {"frequency_THz": 2.9}, "the_guest's_neighbours": [{"to": "1 Ga", "distance_Å": 2.21, "stretching_constant_eV_per_Å2": 12.6}, {"to": "1 Ga", "distance_Å": 2.21, "stretching_constant_eV_per_Å2": 13.8}, {"to": "1 Ga", "distance_Å": 2.22, "stretching_constant_eV_per_Å2": 11.0}, {"to": "1 Ga"}], "N's_neighbours_in_the_pure_crystal": [{"to": "3 Ga", "distance_Å": 1.94, "stretching_constant_eV_per_Å2": 8.1}, {"to": "1 Ga", "distance_Å": 1.95, "stretching_constant_eV_per_Å2": 7.6}], "principal_stiffnesses_against_moving_that_atom_alone_eV_per_Å2": {"Si": [13.9, 18.3, 22.3], "N in the pure crystal": [19.4, 19.7, 19.7]}}, "PBEsol": {"mean_conductivity_at_300_K_W_per_m_K": {"pure": 221, "1e17 per cm³": 220, "1e18 per cm³": 212, "1e19 per cm³": 166, "1e20 per cm³": 74.3, "1e21 per cm³": 21.5}, "defects_per_cm3_that_lower_it_by": {"a tenth": 2.9e+18, "half": 4e+19}, "with_1e20_defects_per_cm3": {"fall_at_300_K_percent": 66, "added_thermal_resistivity_at_300_K_m_K_per_kW": 8.9, "conductivity_at_300_K_with_part_of_the_scattering_W_per_m_K": {"the change of mass alone": 215, "the change of the bonds alone": 74.7}, "other_conductivities_W_per_m_K": {"across c, at 300 K": {"pure": 220, "with_defects": 69.9}, "along c, at 300 K": {"pure": 223, "with_defects": 83.0}, "at 200 K": {"pure": 367, "with_defects": 95.7}, "at 400 K": {"pure": 157, "with_defects": 62.1}, "at 600 K": {"pure": 97.0, "with_defects": 47.4}, "with boundaries that limit free paths to 20 nm, at 300 K": {"pure": 20.6, "with_defects": 14.2}, "with boundaries that limit free paths to 100 nm, at 300 K": {"pure": 58.6, "with_defects": 28.0}, "with boundaries that limit free paths to 1000 nm, at 300 K": {"pure": 138, "with_defects": 46.1}}, "below_which_half_of_the_heat_is_carried_by_relaxation_times_at_300_K": {"frequency_THz": {"pure": 3.4}, "free_path_nm": {"pure": 350}}, "mean_scattering_rates_of_phonons_at_300_K_per_ns": {"1 THz": {"by_the_defects": 0.85, "by_their_mass_alone": 0.0019, "by_their_bonds_alone": 0.84, "in_the_pure_crystal": 1.3}, "1.5 THz": {"by_the_defects": 5.3, "by_their_mass_alone": 0.0098, "by_their_bonds_alone": 5.2, "in_the_pure_crystal": 2.4}, "2 THz": {"by_the_defects": 23, "by_their_mass_alone": 0.031, "by_their_bonds_alone": 22, "in_the_pure_crystal": 4.1}, "3 THz": {"by_the_defects": 150, "by_their_mass_alone": 0.17, "by_their_bonds_alone": 130, "in_the_pure_crystal": 13}, "4 THz": {"by_the_defects": 140, "by_their_mass_alone": 0.78, "by_their_bonds_alone": 150, "in_the_pure_crystal": 33}, "6 THz": {"by_the_defects": 81, "by_their_mass_alone": 0.78, "by_their_bonds_alone": 79, "in_the_pure_crystal": 29}}}, "lowest_resonance": {"frequency_THz": 3.2}, "the_guest's_neighbours": [{"to": "1 Ga", "distance_Å": 2.21, "stretching_constant_eV_per_Å2": 13.3}, {"to": "1 Ga", "distance_Å": 2.21, "stretching_constant_eV_per_Å2": 12.1}, {"to": "1 Ga", "distance_Å": 2.22, "stretching_constant_eV_per_Å2": 11.2}, {"to": "1 Ga"}], "N's_neighbours_in_the_pure_crystal": [{"to": "4 Ga", "distance_Å": 1.95, "stretching_constant_eV_per_Å2": 7.9}], "principal_stiffnesses_against_moving_that_atom_alone_eV_per_Å2": {"Si": [14.0, 17.5, 21.0], "N in the pure crystal": [18.3, 18.5, 18.5]}}}, "structure": {"host": {"cell_in_Å": {"r²SCAN": {"a": 3.189, "c": 5.193}, "HSE06": {"a": 3.184, "c": 5.18}, "PBEsol": {"a": 3.181, "c": 5.182}}, "sites_in_r²SCAN": [["Ga", "2b", 0.3333, 0.6667, 0.0], ["N", "2b", 0.3333, 0.6667, 0.3768]], "starting_structure": "a calculated one from the Materials Project"}, "the_guest's_place_in_r²SCAN_as_fractions_of_the_cell": [0.337, 0.67, 0.367], "nearby_atoms_in_r²SCAN_in_Å_from_the_guest_with_x_along_a_and_y_in_the_plane_of_a_and_b": [["Si", 0.0, 0.0, 0.0], ["Ga", 0.02, 0.0, -2.21], ["Ga", -0.06, 2.07, 0.79], ["Ga", 1.76, -1.11, 0.8], ["Ga", -1.82, -1.07, 0.84], ["N", 3.22, -0.03, 0.05], ["N", 1.6, 2.81, 0.05], ["N", -3.24, -0.01, 0.05], ["Ga", 0.0, 0.0, 3.25], ["N", -1.64, -0.95, -2.65], ["N", -1.63, -2.82, 0.05], ["N", 1.65, -0.97, -2.67], ["N", -0.01, 1.9, -2.67], ["N", -1.66, 2.85, 0.04], ["N", 1.64, -2.88, 0.04], ["N", 1.63, -0.97, 2.73], ["N", -0.01, 1.89, 2.74], ["N", -1.65, -0.96, 2.75]]}, "notes": {"on all the methods": ["These values are for this defect alone, spread at random, with no clusters or precipitates. The higher concentrations may be far more than the crystal can dissolve.", "Scattering by the defect's spin, or by its hopping between equivalent distortions, is left out.", "Spin–orbit coupling is left out.", "In r²SCAN, the added resistivity at 1e20 per cm³ changes by 1.7% without the finest mesh of wavevectors, by relaxation times, and by 16% if the second neighbours' own force constants come from the strain alone. So the change in the bonds reaches far, and some of it probably lies beyond the atoms that were moved.", "In the small supercell, one k-point leaves a force of up to 0.14 eV/Å in r²SCAN on the structure that was relaxed with several. So the defect feels its periodic images strongly there, and the other methods' differences from r²SCAN are less sure.", "The pure crystal's own force constants and scattering rates were calculated once beforehand, in 599 core-hours, which the runs below leave out."]}, "run_times": ["r²SCAN relaxation in VASP, 4 runs (72 to 192 atoms): 397 to 5,139 s each on 32 vCPUs (AMD EPYC, Intel Xeon).", "r²SCAN relaxation in VASP (72 atoms): 660 s on 16 vCPUs (AMD EPYC).", "r²SCAN force constants in VASP, 18 runs (72 atoms): 1,052 to 3,050 s each on 16 vCPUs (AMD EPYC, Intel Xeon).", "the change in the force constants, and the supercell's stability, 4 runs: 1 to 2 s each on 4 vCPUs (AMD EPYC, Intel Xeon).", "r²SCAN force constants in VASP, 5 runs (192 atoms): 5,123 to 11,194 s each on 32 vCPUs (AMD EPYC, Intel Xeon).", "the T-matrix, and the Boltzmann equation in phono3py, 3 runs: 180 to 277 s each on 16 vCPUs (AMD EPYC, Intel Xeon).", "the scattering's phase shifts, for any resonances, 3 runs: 85 to 96 s each on 16 vCPUs (AMD EPYC).", "HSE06 relaxation in VASP (72 atoms): 2,283 s on 32 vCPUs (AMD EPYC).", "HSE06 single point, with the orbitals' phases, in VASP (72 atoms): 955 s on 32 vCPUs (AMD EPYC).", "HSE06 force constants in VASP, 5 runs (72 atoms): 3,305 to 4,239 s each on 32 vCPUs (AMD EPYC, Intel Xeon).", "PBEsol relaxation in VASP (72 atoms): 516 s on 16 vCPUs (AMD EPYC).", "PBEsol force constants in VASP, 2 runs (72 atoms): 702 to 3,207 s each on 16 vCPUs (AMD EPYC, Intel Xeon)."]}